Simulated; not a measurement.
{"formula": "PdAu", "space_group": "P4/mmm", "property": "optical response and colour of a metal", "method": {"name": "r²SCAN", "program": "dft", "known_error": "In our tests on 21 metals, its reflectance near 633 nm missed the measured one by 4 percentage points in the median, but by 19 to 28 in copper, TiN and AuAl₂, and in an earlier test by 38 in VN."}, "notes": ["The spectrum is that of independent particles, without local fields or spin–orbit coupling. The free electrons' damping isn't calculated, but taken as 0.1 eV. The transitions between bands are smeared by 0.1 eV, and their lifetimes, which would smooth peaks and dips, are left out.", "A reflectance is a flat surface's at normal incidence, and the colour is that of its mirror reflection in daylight. They and ε are means over polarisations. The film is free-standing and has that mean ε, and the sunlight is AM1.5G. The sphere is far smaller than the wavelength, and a value for a range is a mean over photon energy.", "r²SCAN puts the filled d bands of Au too high, so any transitions from them begin too low, in a true metal by some tenths of an eV.", "The lowest plasmon is taken as the first energy at which ε₁ rises through zero with an ε₂ under 2, or under 5 if that zero is sharp. The strongest peak of energy loss can lie far higher. Over 8 eV ε₁ often grazes zero, so the plasmon can be many eV wide, and another zero could have counted. Its energy hasn't been tested against measurement."], "caution": "The crystal's structure or ground state is in some doubt; see the notes after the results.", "values": {"unscreened_plasma_energy_of_free_electrons_eV": 6.57, "least_unscreened_plasma_energy_over_polarisations_eV": 6.17, "polarisation_of_plasmon_and_onset": "none, as they are those of the mean ε", "lowest_plasmon_eV": 23.2, "interband_onset_eV": null, "reflectance_percent": {"450 nm": 50, "550 nm": 57, "633 nm": 60, "650 nm": 61}, "permittivity_at_633_nm": {"ε1": -7.1, "ε2": 16}, "interband_ε2": {"0.5 eV": 30, "0.75 eV": 29, "1 eV": 26, "1.25 eV": 22, "1.5 eV": 20, "2 eV": 15, "3 eV": 12, "5 eV": 5.0}, "plasmonic_quality_−ε1/ε2_at_633_nm": 0.44, "colour_CIELAB": {"L*": 80, "a*": 1, "b*": 6, "C*": 6}, "sunlight_absorbed_by_an_opaque_piece_percent": 34, "daylight_through_a_10_nm_film_percent": 29, "width_of_hyperbolic_range_eV": 0.0, "absorption_of_a_small_sphere_in_water_um2_per_um3": {"400 to 700 nm": 20, "700 to 1350 nm": 5.2}, "mean_interband_ε2_from_800_to_2500_nm": 25}, "structure": {"cell": {"a": 2.842, "c": 4.002}, "sites": [["Pd", "1a", 0, 0, 0], ["Au", "1d", 0.5, 0.5, 0.5]], "relaxed_in": "r²SCAN", "starting_structure": "a calculated one from the Alexandria database"}, "ground_state": {"method": "r²SCAN", "program": "dft", "energy_above_hull_meV_per_atom": 16, "magnetic_order": "none"}, "notes_on_the_results": {"notes": ["The free electrons' plasma energy is 6.57 eV (6.8 across c and 6.2 along c). The mean ε₁ first rises through zero at 6.93 eV, but with an ε₂ of 3.5 that is too damped to count as a plasmon. With such a loss a zero counts only if its width is under a fifth of its energy, and this one's width is more than that energy. The lowest zero that is sharp, or has little loss, is the plasmon at 23.20 eV.", "Up to 8 eV, the mean ε₂ of the transitions between bands has a local peak of 31 at 0.6 eV. It is already over 1 at 0.3 eV, the lowest energy that is looked at, so no onset is given. A clear window, in which it stays under 1 just above the plasmon, is looked for only where the plasmon lies under 5 eV.", "The absorption of a small sphere of it in water has no strong, clear peak between 0.5 and 5 eV, but rises to 84 μm² per μm³ by 5 eV. The sphere's plasmon needs ε₁ near −3.5 and a small ε₂.", "From 5.84 eV to 7.14 eV, ε₁ is negative for one polarisation and positive for another. But to count as hyperbolic it has to be larger in size than ε₂ in both, and no such range is 0.05 eV wide. Within that stretch it comes nearest at 6.70 eV, where ε is −0.28 + 3.8i across c and 0.28 + 3.8i along c.", "The remaining notes are on the crystal's structure and ground state.", "The crystal lies 16 meV per atom above another structure of this formula, one from our own calculations in space group I4_1/amd."]}, "run_times": {"this_property": ["r²SCAN single point with independent-particle optics (2 atoms, 1,792 k-points, 448-point k-mesh for the optics, 36 bands, k·p interpolation between the k-points): 44 s on 4 vCPUs (Intel Xeon)."]}}